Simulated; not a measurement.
{"formula": "CsCuSe4", "space_group": "P2_12_12_1", "property": "band gap under pressure", "method": {"name": "r²SCAN+rVV10, from cells of slightly less and more volume with the shape and atoms relaxed, at 0 K", "program": "dft", "known_error": "In our tests of r²SCAN on nine mostly stiff crystals without moments, the gap's dE/d ln V was on average 1.0 eV from the measured one and its dE/dP 7 meV per GPa, though a soft crystal's error per GPa can be many times that."}, "notes": ["The remaining notes are on the crystal's structure and ground state.", "r²SCAN+rVV10 puts Cu's and Ag's filled d levels too high, so such a compound's gap is typically 0.6 to 1.1 eV too narrow, and can close."], "caution": "Some of these results are doubtful; see the notes after them.", "values": {"gap_slope_with_pressure_meV_per_GPa": null, "gap_slope_with_log_volume_eV": null, "least_direct_gap_slope_with_log_volume_eV": 0.47, "hydrostatic_bulk_modulus_GPa": 17.5}, "structure": {"cell": {"a": 5.525, "b": 8.957, "c": 13.883}, "sites": [["Cs", "4a", 0.1735, 0.0575, 0.3298], ["Cu", "4a", 0.0332, 0.1366, 0.0614], ["Se", "4a", 0.0856, 0.5853, 0.9338], ["Se", "4a", 0.1387, 0.6984, 0.5946], ["Se", "4a", 0.165, 0.8841, 0.0911], ["Se", "4a", 0.1625, 0.3639, 0.8401]], "relaxed_in": "r²SCAN+rVV10", "starting_structure": "a calculated one from the Materials Project"}, "ground_state": {"method": "r²SCAN+rVV10", "program": "dft", "energy_above_hull_meV_per_atom": 0, "band_gap_eV": 1.3, "magnetic_order": "none"}, "notes_on_the_results": {"notes": ["With 2% less and more volume (steps of 0.02 in ln V), and the shape and atoms relaxed, the pressure changes by +0.37 and −0.33 GPa, which is a bulk modulus of 17.5 GPa. Each 1% of volume changes a by 0.14%, b by 0.42% and c by 0.44%.", "The r²SCAN+rVV10 gap changes by −25 meV when squeezed and by +16 meV when stretched. Those make no single slope, as the top of the valence bands moves to another k-point when stretched. The squeezed side alone gives a dE/d ln V of 1.23 eV and the stretched side 0.80, and neither counts as a result.", "The least direct gap changes by −10 meV when squeezed and by +9 meV when stretched, so its dE/d ln V is 0.47 eV and its dE/dP is −27.1 meV per GPa.", "A slope of under 1 eV in the volume is within the method's error, so even its sign is unsure."]}, "run_times": {"this_property": ["r²SCAN+rVV10 relaxation in a fixed cell, 6 runs (24 atoms, 60 k-points): from 20 s (1 step) to 2.4 min (7 steps) on 16 vCPUs, summing to 8.0 min.", "r²SCAN+rVV10 single point with band energies, 3 runs (24 atoms, 16 k-points): from 16 s (bands at 26 k-points) to 35 s (bands at 28 k-points) on 16 vCPUs, summing to 70 s.", "Together these used 2.4 vCPU-hours."]}}